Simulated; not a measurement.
{"property": "capture of carriers at a defect's level", "host": "4H-SiC", "formula": "SiC", "space_group": "P6_3mc", "defect": "Al on a site of Si next to Mg on a site of Si", "symbol": "Al_Si–Mg_Si", "level": "(0/-1)", "lies_on": "the hexagonal site of Si and the quasi-cubic site of Si", "series": ["Capture at the levels of Al_Si–Mg_Si in 4H-SiC", "Capture at the (0/-1) level of Al_Si in 4H-SiC, alone and with a neighbouring defect", "Capture at the (0/-1) level of Mg_Si in 4H-SiC, alone and with a neighbouring defect"], "method": "Every value is calculated by DFT, and not measured, in our plane-wave PAW DFT code. Each is under its method's name: the screened hybrid HSE06; DD-r²SCAN, which is r²SCAN with a share of 1/ε∞ = 0.151 of unscreened exact exchange; the middle-range hybrid HISS; or plain r²SCAN, whose gap is too narrow. The cell has 160 sites, on r²SCAN's lattice, with a shifted 2×2×2 k-mesh and smooth cutoffs centred on 390 eV (HSE06, DD-r²SCAN, HISS and r²SCAN). Each charge's start came from a search of many sites, shapes and spins in r²SCAN and HSE06, on an earlier build. HSE06 relaxed those starts. To find two states that a downhill path joins, one charge's structure is then given the other charge and relaxed. Each method relaxed both states at those spins, and followed each along the line through the minima, with closed shells kept unpolarised. Lower electronic states were searched for at both minima's structures, and not at the other points. The points take a looser SCF tolerance than the default, which moved a test's energy by under 0.2 meV. Where the carrier leaves its orbital on the defect, the difference of the two curves is extended as a straight line. Levels have Kumagai and Oba's correction (Phys. Rev. B 89, 195205), and count from that method's own band edges. The ions beyond the cell are added, as a second vibration that a point charge displaces, to the relaxation energies, Huang–Rhys factors, light, barriers and cross-sections. Cross-sections follow Alkauskas, Yan and Van de Walle (Phys. Rev. B 90, 075202), on each method's anharmonic curves. All take HSE06's electron–phonon coupling with the bands within 26 meV of the edge, uncorrected for the cell's charge, and a point charge's Sommerfeld factor at HSE06's harmonic mean mass. That analysis is by our own code. There is no spin–orbit coupling, dispersion term, vibrational entropy or narrowing of the gap by vibrations.", "lab_check": {"result": "This kind missed most of the marks that were set before it was compared with measurements. Only its levels passed. The figures are HSE06's, mostly for Si, Ge and GaN, and no gate oxide or silicon nitride was checked.", "levels": "Passed in HSE06 and DD-r²SCAN, and missed in the other two. 55 of 57 were found, and missed by 0.13 eV on average (10% of the gap), and by up to 0.67. DD-r²SCAN's missed by 0.13, HISS's by 0.18 and r²SCAN's by 0.28. Differences within a host missed by 0.14 eV, which is 90% of their mean size, though those over 0.2 eV had the right sign in 93% of pairs. The only three in oxides (Ga₂O₃ and ZnO) were all about 0.4 eV too shallow (34 to 71% of their depth). HSE06's gaps of GaN and AlN are 8% too narrow, and the other hybrids' 5 to 16% too wide. Oxides' gaps may be further off.", "relaxation_energies": "Missed. 20 were too large by 0.17 eV on average (53% of the measured mean), as an offset and not a factor, and the other hybrids' were larger still. In GaN about 0.07 eV of that comes from how the measured ones are defined. Changes within a host were good to 28%, and those over 0.1 eV had the right sign in 96% of pairs. Ten phonon energies were 37% too low, largely as they leave out the ions beyond the cell.", "light": "Missed. All 16 energies were too low, by 0.45 eV on average (17%; DD-r²SCAN's missed by 12% and HISS's by 11%) and by up to 1.3 in ZnO, though changes over 0.2 eV within a host all had the right sign. Ten widths in GaN were within 11% on average, but their order was unreliable.", "cross_sections": "Missed badly. 30 of 44 got a value. The 16 that release under three times their relaxation energy were off by a median factor of 10, and by up to 10⁵. The other 14 were off by a median factor of about 6,000, and by up to 10¹⁰ or more, nearly all too low, as were all 7 at attractive centres.", "barriers": "Missed. The cross-sections' own had a value for only 11, which missed by 0.02 eV on average, or as much as their size. Of the 16 classical barriers on the curves, 8 were under 0.1 eV, and the rest were 0.12 to 2.3 eV. So a high barrier or a small cross-section here doesn't show that the real capture is slow."}, "known_error": "A random sample, of 69 levels of 25 defects, was repeated in HSE06 in a cell about twice as large, at one k-point. In gaps over 2 eV the levels moved by 0.3% of the gap on average, the relaxation energies by 1.5% of their mean and the barriers by 5% of theirs. In narrower gaps those were 1.3%, 7% and 27%, the last mostly in a few cases. Cross-sections typically moved under twofold, but at worst by over 10⁵ (in Ge). By the later, fuller set of those repeats, about one in nine distances between the minima, and one in seven Huang–Rhys factors, moved by 10% or more. Searching 26 crossings in all coordinates changed their barriers by about 20% of their mean, and lowered 5 by over 0.1 eV. In a small cell, VASP's HSE06 repeated 172 sums of the two relaxation energies to 0.3% of their mean in the wider gaps, and to 0.5% in the narrower. In one more it ended in another electronic state, and was 55% higher. A barrier that rests on an extended curve is rough. Searching 61 defects again, with three times the random moves, found a lower state at 7 of their 183 stable charges (4%).", "definitions": "Q is the mass-weighted distance along the straight line from the higher charge's minimum (x = 0) to the lower's (x = 1). A charge's relaxation energy is its energy at the other's structure above its own minimum. Its phonon energy is from the cell's curvature along Q about that minimum, and its Huang–Rhys factor counts the phonons in its relaxation. A barrier on the curves is the least classical energy at which the two states meet, with the carrier at its band's edge. Tunnelling or a crossing off the line can make a real activation energy far lower, and a repulsive centre's field adds to it. Marcus's is (released − λ)²/4λ, for the mean relaxation energy λ, where the two are within twofold. A capture is inverted if it releases more than the final charge's relaxation energy. Light's energies are vertical ones, between the level and that band's edge. They're given where they lie in the gap and both charges keep the carrier on the defect, and don't show that it glows. A width is at half height, for a Gaussian. It takes one vibration along the line for all those in the cell, and so is narrower than they would give wherever soft and stiff ones both take part. A cross-section is for direct capture by many phonons alone, into one final structure, and is the coefficient over √(3kT/m), with the density-of-states mass. It leaves out capture through excited or hydrogen-like states, other vibrations, Auger capture and light, so a real one can be far larger. The carrier is taken to be in its band, though many oxides trap holes by themselves. A host's atom between the sites, with an empty site beside it, has sometimes just swung aside by about 1 Å, with its bonds whole. A small v is a vacancy.", "notes_with_values_in_HSE06_unless_they_name_another_method": ["Some of these results are doubtful; see the notes after them."], "band_gap_eV": {"HSE06": 3.14, "DD-r²SCAN": 3.5, "HISS": 3.68, "r²SCAN": 2.61}, "level_above_valence_band_eV": {"HSE06": 0.64, "DD-r²SCAN": 0.77, "HISS": 0.83, "r²SCAN": 0.37}, "distance_between_the_minima_u½Å": {"HSE06": 0.73, "DD-r²SCAN": 0.74, "HISS": 0.81, "r²SCAN": 0.59}, "longest_move_of_an_atom_Å": {"HSE06": 0.05, "DD-r²SCAN": 0.05, "HISS": 0.06, "r²SCAN": 0.04}, "part_of_each_relaxation_energy_from_ions_beyond_the_cell_eV": 0.09, "states": [{"charge": 0, "net_spin_μB": 3, "structure_in_HSE06": "One Al lies on a 4-fold site of Si, with 4 C at 1.96 to 1.99 Å. One Mg lies on a 4-fold site of Si, with 4 C at 2.09 to 2.13 Å. Those two atoms are 3.07 Å apart.", "relaxation_energy_eV": {"HSE06": 0.3, "DD-r²SCAN": 0.31, "HISS": 0.38, "r²SCAN": 0.21}, "phonon_energy_meV": {"HSE06": 58, "DD-r²SCAN": 58, "HISS": 60, "r²SCAN": 55}, "Huang_Rhys_factor": {"HSE06": 4.4, "DD-r²SCAN": 4.5, "HISS": 5.6, "r²SCAN": 2.9}}, {"charge": -1, "net_spin_μB": 2, "structure_in_HSE06": "One Al lies on a 4-fold site of Si, with 4 C at 1.96 to 1.99 Å. One Mg lies on a 4-fold site of Si, with 4 C at 2.06 to 2.16 Å. Those two atoms are 3.09 Å apart.", "relaxation_energy_eV": {"HSE06": 0.33, "DD-r²SCAN": 0.35, "HISS": 0.43, "r²SCAN": 0.23}, "phonon_energy_meV": {"HSE06": 63, "DD-r²SCAN": 64, "HISS": 67, "r²SCAN": 61}, "Huang_Rhys_factor": {"HSE06": 4.6, "DD-r²SCAN": 4.8, "HISS": 5.8, "r²SCAN": 3.0}}], "electron_capture": {"reaction": "Al_Si–Mg_Si(0) + e⁻ → Al_Si–Mg_Si(-1)", "centre": "neutral", "energy_released_eV": {"HSE06": 2.5, "DD-r²SCAN": 2.74, "HISS": 2.85, "r²SCAN": 2.23}, "barrier_rests_on_an_extended_curve_in": "HSE06, DD-r²SCAN, HISS and r²SCAN", "barrier_on_the_curves_eV": {"HSE06": "over 2.5", "DD-r²SCAN": "over 2.5", "HISS": "over 2.5", "r²SCAN": "over 2.5"}, "Marcus's_barrier_eV": {"HSE06": "over 2.5", "DD-r²SCAN": "over 2.5", "HISS": "over 2.5", "r²SCAN": "over 2.5"}, "emitted_light_eV": {"HSE06": 2.17, "DD-r²SCAN": 2.39, "HISS": 2.43, "r²SCAN": 2.01}, "its_width_at_0_K_eV": {"HSE06": 0.38, "DD-r²SCAN": 0.39, "HISS": 0.43, "r²SCAN": 0.31}, "absorbed_light_that_frees_the_carrier_eV": {"HSE06": 2.8, "DD-r²SCAN": 3.04, "HISS": 3.23, "r²SCAN": 2.44}, "doubts_on_the_cross_section": "In HSE06 the capture releases over three times its relaxation energy, where one vibration gives far too little, and other routes usually take over.", "direct_multiphonon_cross_section_at_300_K_cm²": {"HSE06": "under 1e-24", "DD-r²SCAN": "under 1e-24", "HISS": "under 1e-24", "r²SCAN": "under 1e-24"}, "in_HSE06": {"coupling_eV_per_u½Å": 0.001, "coupling_taken_at": "Al_Si–Mg_Si(-1)", "Sommerfeld_factor_at_300_K": 1.0}}, "hole_capture": {"reaction": "Al_Si–Mg_Si(-1) + h⁺ → Al_Si–Mg_Si(0)", "centre": "attractive", "energy_released_eV": {"HSE06": 0.64, "DD-r²SCAN": 0.77, "HISS": 0.83, "r²SCAN": 0.37}, "barrier_rests_on_an_extended_curve_in": "HSE06, DD-r²SCAN and r²SCAN", "barrier_on_the_curves_eV": {"r²SCAN": 0.04}, "Marcus's_barrier_eV": {"HSE06": 0.08, "DD-r²SCAN": 0.15, "HISS": 0.11, "r²SCAN": 0.03}, "emitted_light_eV": {"HSE06": 0.34, "DD-r²SCAN": 0.46, "HISS": 0.45, "r²SCAN": 0.17}, "its_width_at_0_K_eV": {"DD-r²SCAN": 0.35}, "absorbed_light_that_frees_the_carrier_eV": {"HSE06": 0.97, "DD-r²SCAN": 1.11, "HISS": 1.25, "r²SCAN": 0.6}, "doubts_on_the_cross_section": "A value over 2.6e-14 cm² passes what s-wave scattering allows at 300 K, so it only shows that the capture is very fast.", "direct_multiphonon_cross_section_at_300_K_cm²": {"HSE06": 8.5e-14, "DD-r²SCAN": 2.9e-14, "HISS": 4.5e-14, "r²SCAN": 1.8e-13}, "its_range_among_the_hybrids_in_decades": 0.5, "in_HSE06": {"coupling_eV_per_u½Å": 0.11, "coupling_taken_at": "Al_Si–Mg_Si(0)", "Sommerfeld_factor_at_300_K": 13.0, "coefficient_at_300_K_cm³_per_s": 7.7e-07, "cross_section_cm²": {"150 K": 1.5e-13, "450 K": 6.9e-14}, "its_activation_energy_near_300_K_eV": -0.02}}, "agreement_between_methods": {"the_level_lies": {"in the gap's lower half": "HSE06, DD-r²SCAN, HISS and r²SCAN"}, "the_lower_barrier_on_the_curves_is": {"the hole's": "HSE06, DD-r²SCAN, HISS and r²SCAN"}, "the_electron's_capture_is": {"inverted": "HSE06, DD-r²SCAN, HISS and r²SCAN"}, "the_hole's_capture_is": {"inverted": "HSE06, DD-r²SCAN, HISS and r²SCAN"}, "range_of_λ_among_the_hybrids_as_percent_of_its_mean": 25}, "atoms_in_HSE06": {"orbital_that_takes_the_carrier": "By Löwdin's projections at x = 0.5 and one k-point, which can make like atoms differ, it has 30% on C7 (mostly p) and 29% on C6 (mostly p), and 8% on the half of the atoms that is furthest from the defect.", "bonds_and_near_distances_that_change_most_Å_from_0_to_-1": ["C7–Mg1 2.130 → 2.063", "C6–Mg1 2.127 → 2.065", "Si1–C7 1.861 → 1.819", "Si2–C6 1.861 → 1.820", "C5–Mg1 2.121 → 2.157", "C3–Mg1 2.094 → 2.126"], "columns": "atom | place at x = 0, in Å from the defect's middle | move to x = 1, in Å | moments at x = 0 and 1, in μB | Bader charges likewise", "nearest_atoms": ["Al1 | 0.00 0.90 1.25 | 0.00 0.00 -0.01 | 0.04 0.04 | 2.38 2.37", "Mg1 | 0.00 -0.90 -1.25 | 0.00 -0.03 -0.02 | 0.18 0.13 | 1.60 1.61", "C1 | -1.62 1.78 0.59 | 0.00 0.00 0.00 | 0.00 0.00 | -2.92 -2.92", "C2 | 1.63 1.78 0.59 | 0.00 0.00 0.00 | 0.00 0.00 | -2.91 -2.92", "C3 | 0.00 -1.03 0.84 | 0.00 0.00 0.02 | 0.46 0.48 | -2.48 -2.45", "C4 | 0.00 0.83 3.23 | 0.00 0.00 0.00 | 0.06 0.06 | -2.86 -2.86", "C5 | 0.00 1.09 -1.98 | 0.00 0.02 0.00 | 0.41 0.44 | -2.50 -2.46", "C6 | 1.71 -1.92 -1.97 | -0.02 0.04 0.03 | 0.36 0.08 | -2.55 -2.83", "C7 | -1.72 -1.93 -1.97 | 0.02 0.04 0.03 | 0.36 0.07 | -2.55 -2.84", "Si1 | -3.11 -0.93 -1.26 | 0.01 -0.03 -0.02 | 0.03 0.00 | 2.85 2.87", "Si2 | 3.11 -0.93 -1.26 | -0.01 -0.03 -0.02 | 0.03 0.01 | 2.85 2.87", "Si3 | -1.55 -1.83 -3.83 | -0.01 0.00 0.05 | 0.03 0.01 | 2.87 2.87"]}, "curves_in_HSE06": {"columns": "x | Q in u½Å | the cell's energy in eV above its own minimum, of Al_Si–Mg_Si(0) | of Al_Si–Mg_Si(-1). Brackets mark a point that the curve leaves out, as one charge's electrons are changing their state there or before it, and a dash one that wasn't obtained.", "points": ["-3.57 | -2.59 | 2.598 | –", "-2.61 | -1.89 | 1.398 | –", "-1.69 | -1.23 | 0.595 | –", "-0.81 | -0.59 | 0.139 | (0.526)", "0.00 | 0.00 | 0.000 | 0.244", "0.25 | 0.18 | 0.013 | 0.139", "0.50 | 0.36 | 0.053 | 0.062", "0.75 | 0.54 | 0.119 | 0.016", "1.00 | 0.73 | 0.210 | 0.000", "1.75 | 1.27 | (0.614) | 0.145", "2.51 | 1.83 | (1.166) | 0.607", "3.29 | 2.38 | – | 1.406", "4.09 | 2.97 | – | 2.605"]}, "host_crystal": {"primitive_cell_Å": ["3.0779 0.0000 0.0000", "-1.5390 2.6655 0.0000", "0.0000 0.0000 10.0772"], "supercell_matrix": [[0, 4, 0], [2, -1, -1], [-5, -2, 0]], "nearest_image_Å": 12.3, "means_over_directions_in_r²SCAN": {"optical_permittivity": 6.64, "static_permittivity": 10.0, "mean_longitudinal_optical_phonon_meV": 121}, "masses_of_one_band_and_valley_in_HSE06": {"electron": {"density_of_states": 0.35, "harmonic_mean": 0.34}, "hole": {"density_of_states": 1.6, "harmonic_mean": 0.68}}}, "notes_on_the_results": {"notes_with_values_in_HSE06_unless_they_name_another_method": ["In the search for starts Al_Si–Mg_Si(0) had another spin within 0.1 eV, so its spin is undecided.", "In the search for starts Al_Si–Mg_Si(-1) had another spin within 0.1 eV, so its spin is undecided."]}, "run_times": ["HSE06 relaxation and search for lower electronic states in our DFT code, 3 runs (160 atoms): 23 to 35 s each on one H100.", "HSE06 in our DFT code: both charges' relaxations, the points of both curves, and the searches for lower electronic states (160 atoms): 5,564 s on 32 vCPUs (AMD EPYC 9755).", "HSE06 relaxation of the perfect supercell, and band edges in the primitive cell, in our DFT code (160 atoms): 12 s on one H200.", "HSE06 electron–phonon couplings with the band edges in our DFT code (160 atoms): 120 s on one H100.", "DD-r²SCAN in our DFT code: both charges' relaxations, the points of both curves, and the searches for lower electronic states (160 atoms): 252 s on one H100.", "DD-r²SCAN relaxation of the perfect supercell, and band edges in the primitive cell, in our DFT code (160 atoms): 15 s on one H100.", "HISS in our DFT code: both charges' relaxations, the points of both curves, and the searches for lower electronic states (160 atoms): 237 s on one H100.", "HISS relaxation of the perfect supercell, and band edges in the primitive cell, in our DFT code (160 atoms): 33 s on one H200.", "r²SCAN in our DFT code: both charges' relaxations, the points of both curves, and the searches for lower electronic states (160 atoms): 972 s on 32 vCPUs (AMD EPYC 9755).", "r²SCAN relaxation of the perfect supercell, and band edges in the primitive cell, in our DFT code (160 atoms): 17 s on 32 vCPUs (AMD EPYC)."]}